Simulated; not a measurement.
{"formula": "CsRbPuO3", "space_group": "C2/c", "property": "Bader charges", "method": {"name": "r²SCAN+U (U = 1 eV on Pu), with Bader's analysis of the density", "program": "our DFT code", "known_error": "In our tests on over 100 crystals, our DFT code's and VASP's mean charges of an element differed by 0.01 e in the median, and by about 0.3 e at most, in perchlorates, where our DFT code's match a calculation with all the electrons."}, "notes": ["A Bader charge is not an oxidation state: in a salt it's usually smaller, and in an alloy it also counts how the atoms share the space.", "Our own script averages the atoms' charges, and gives any maximum of the density on a bond between two like atoms of a non-metal or metalloid to those atoms.", "The values leave out spin–orbit coupling.", "The remaining notes are on the crystal's structure and ground state.", "r²SCAN+U can choose the wrong magnetic order, or give one to a crystal that really has none."], "caution": "The crystal's structure or ground state is in some doubt; see the notes after the results.", "structure": {"cell": {"a": 6.968, "b": 13.938, "c": 6.14, "beta": 100.84}, "sites": [["Cs", "4e", 0, 0.09, 0.25], ["Rb", "4e", 0, 0.726, 0.25], ["Pu", "4e", 0, 0.442, 0.25], ["O", "4e", 0, 0.2939, 0.25], ["O", "8f", 0.1802, 0.4625, 0.9863]], "relaxed_in": "r²SCAN+U (U = 1 eV on Pu)", "starting_structure": "a calculated one from the Alexandria database"}, "values": {"mean_charges_e": {"Cs": 0.81, "Rb": 0.85, "Pu": 2.27, "O": -1.31}, "mean_basin_volumes_Å3": {"Cs": 36.5, "Rb": 30.5, "Pu": 20.0, "O": 19.6}}, "ground_state": {"method": "r²SCAN+U", "program": "our DFT code", "energy_above_hull_meV_per_atom": 78, "magnetic_order": "ferromagnetic", "kind_of_order_is_decided_in_this_method": false}, "notes_on_the_results": {"notes": ["The remaining notes are on the crystal's structure and ground state.", "The ground state's moments on plutonium are the spins alone, without the orbital moments that spin–orbit coupling brings. The real moments on plutonium, and their order, may be quite different, or they may vanish.", "The magnetic order is undecided, since the lowest states are too close to rank with confidence."]}, "run_times": {"this_property": ["Our DFT code, r²SCAN+U single point with Bader charges (12 atoms, 160 k-points, spin-polarised): 38 s on 16 vCPUs (AMD EPYC)."]}}